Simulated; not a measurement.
{"reaction": "TaF5(CO) → TaF5 + CO", "what": "Loss of CO from carbonylpentafluorotantalum as a neutral molecule, in the gas", "ligands": {"CO": "carbonyl"}, "about": "Each species is calculated as one uncharged molecule in vacuum, in its lowest form found, whatever its form in a real solid, liquid or vapour. Molecules are chosen to fill series, and some have never been made.", "series": ["Loss of L from TaF5L as a neutral molecule, in the gas"], "method": {"program": "The DFT code, in Gaussian basis sets, with all electrons and scalar relativity (X2C).", "structures": "Shapes, conformers and spins were searched with the learned potential OrbMol-v2. The lowest few of each spin were then relaxed in PBE0-D3(BJ), which also gave the harmonic vibrations. That used x2c-TZVPPall on C and H, and the energies' basis on other atoms.", "energies": "Single points on those structures, each with a search for lower electronic states, in x2c-TZVPPall (quadruple zeta from K on) with added diffuse functions, and with no counterpoise correction. Open shells are unrestricted, and so is a singlet where that lowers it. Each species has the spin that is lowest in ωB97M-V, which is the main method. ωB97M(2) is a double hybrid.", "CCSD(T)": "On restricted Hartree–Fock orbitals, in x2c-TZVPPall, plus MP2's change on going to x2c-QZVPPall with added diffuse functions. Hf to Hg instead have cc-pwCVTZ-PP and cc-pwCVQZ-PP, with core potentials. The valence is correlated, with any shells just under it, and the rest is frozen. It isn't extrapolated to a complete basis.", "thermal_terms": "An ideal gas at 1 bar, of rigid rotors with PBE0-D3(BJ)'s unscaled harmonic vibrations. The entropy of modes under about 100 cm⁻¹ is damped by Grimme's formula. Only one conformer counts, so entropies and free energies of floppy molecules are rough. All the methods share these terms, and the spin–orbit shift.", "charges_and_bond_orders": "Intrinsic charges and spin populations come from the DFT code's own form of intrinsic atomic orbitals, and bond orders are Wiberg–Mayer indices in similar orbitals.", "spin_orbit_coupling": "Its shift is that of self-consistent two-component PBE0, in a triple-zeta basis with spin–orbit core potentials on heavy atoms. A light degenerate radical has its first-order lowering instead, and a free F, Cl or Br atom has its hydride's shift plus that lowering (an atom's from the DFT code's built-in PBE atom)."}, "check_against_measurements": "This reaction counts as unchecked, as the check had too few cases like it. On 25 measured binding enthalpies of neutral ligands (mostly CO on transition metals, and amines and ethers on group 13), ωB97M-V is off by a mean of 13 kJ/mol (12%), and misses the marks that were set beforehand.", "check_of_the_search": "Of 139 random reactions that were searched again, with 2.5 times the effort and other random starts, 0 of 263 species and 2 of 32 saddles came out over 4 kJ/mol lower. The largest fall in a barrier was 41 kJ/mol (13%). The reaction enthalpies moved by a mean of 0.1 kJ/mol (0.04%). That leaves out 1 whose repeat hadn't ended.", "products_less_reactants": {"enthalpy_at_298_K_kJ_per_mol": {"ωB97M-V": 35.2, "PBE0-D3(BJ)": 35.3, "r²SCAN-D4": 37.6, "ωB97M(2)": 40.9, "CCSD(T)": 37.3}, "agreement": "The 5 values agree on its sign. They span 6 kJ/mol, or 16% of ωB97M-V's.", "its_parts_kJ_per_mol": {"ωB97M-V electronic energy": 40.3, "spin–orbit shift": -0.3, "PBE0-D3(BJ) zero-point energy": -5.8, "heating to 298 K": 0.9}, "PBE0-D3(BJ)_entropy_at_298_K_J_per_mol_K": 138, "ωB97M-V_Gibbs_energy_at_1_bar_kJ_per_mol": {"298 K": -6, "500 K": -35, "700 K": -63}, "D3(BJ)_dispersion's_part_of_PBE0's_value_kJ_per_mol": 5.6}, "the_broken_bond_in_PBE0-D3(BJ)": {"ligand": "CO", "distances_Å": {"Ta–C": 2.504}, "bond_order": 0.29, "relaxed_force_constant_N_per_m": 50, "ligand's_intrinsic_charge_e": 0.16, "ligand's_Bader_charge_e": 0.07, "electronic_energy_to_part_the_unrelaxed_fragments_kJ_per_mol": 61, "their_relaxation_afterwards_kJ_per_mol": {"the rest": -20, "the ligand": 0}}, "ceilings_on_the_rate": {"method": "A rough ceiling, as no path was searched: the equilibrium constant, times the rate at which the two products would rejoin if every collision of hard spheres 5 Å across did so, and at most kT/h. A barrier to rejoining, a change of spin or the need to line up makes the real rate lower, perhaps by powers of ten. It's the forward rate alone, in the high-pressure limit, so a small molecule at a reactor's pressure can be far slower, and a surface far faster. The rates aren't checked against measurements, and an error of 10 kJ/mol changes one 8-fold at 300 °C. The methods share their entropies, whose error can be tenfold too, and isn't in the spread.", "200 °C": {"log10_of_the_rate_per_s": {"ωB97M-V": 13.0, "PBE0-D3(BJ)": 13.0, "r²SCAN-D4": 13.0, "ωB97M(2)": 12.7, "CCSD(T)": 13.0}, "spread_across_methods_in_powers_of_ten": 0.3, "at the cap that kT/h sets": ["ωB97M-V", "PBE0-D3(BJ)", "r²SCAN-D4", "CCSD(T)"]}, "300 °C": "In every method it's at the cap that kT/h sets, 10^13.1 per s, so the energies don't limit it.", "400 °C": "In every method it's at the cap that kT/h sets, 10^13.1 per s, so the energies don't limit it."}, "species": [{"species": "TaF5(CO)", "name": "carbonylpentafluorotantalum", "formula": "CF5OTa", "spin": "singlet", "starts_relaxed": {"by the learned potential": 32, "by DFT, until clearly higher": 4}, "in_PBE0-D3(BJ)": {"bonds_to_the_centre": [{"ligand": "F", "count": 1, "distances_Å": {"Ta–F": 1.834}, "bond_order": 0.87, "relaxed_force_constant_N_per_m": 520, "ligand's_intrinsic_charge_e": -0.42}, {"ligand": "F", "count": 4, "distances_Å": {"Ta–F": 1.873}, "bond_order": 0.79, "relaxed_force_constant_N_per_m": 430, "ligand's_intrinsic_charge_e": -0.48}, {"ligand": "CO", "count": 1, "distances_Å": {"Ta–C": 2.504}, "bond_order": 0.29, "relaxed_force_constant_N_per_m": 50, "ligand's_intrinsic_charge_e": 0.16}], "angles_degrees": {"C–Ta–F": [78, 79, 180], "F–Ta–F": [88, 101, 102, 157]}, "centre's_charge_e": {"intrinsic": 2.17, "Bader": 3.25}, "dipole_moment_D": 1.95, "highest_filled_level_eV": -11.61, "orbital_gap_eV": 9.05, "zero_point_energy_kJ_per_mol": 48.6, "entropy_at_298_K_J_per_mol_K": 409, "strongest_harmonic_infrared_bands_[cm⁻¹,km/mol]": [[224, 99], [657, 491], [704, 96], [731, 71], [2317, 70]], "atoms_Å": "Ta 0.000 0.000 0.000; F 0.107 1.102 -1.462; F -1.441 -1.102 -0.467; F -1.181 0.953 1.099; F 1.138 -1.400 -0.504; F 1.397 0.655 1.062; C -0.146 -1.503 1.998; O -0.209 -2.171 2.889"}}, {"species": "TaF5", "name": "tantalum pentafluoride", "formula": "F5Ta", "spin": "singlet", "starts_relaxed": {"by the learned potential": 16, "by DFT, until clearly higher": 3}, "in_PBE0-D3(BJ)": {"bonds_to_the_centre": [{"ligand": "F", "count": 2, "distances_Å": {"Ta–F": 1.873}, "bond_order": 0.8, "relaxed_force_constant_N_per_m": 454, "ligand's_intrinsic_charge_e": -0.48}, {"ligand": "F", "count": 3, "distances_Å": {"Ta–F": 1.839}, "bond_order": 0.87, "relaxed_force_constant_N_per_m": 495, "ligand's_intrinsic_charge_e": -0.44}], "angles_degrees": {"F–Ta–F": [90, 120, 180]}, "centre's_charge_e": {"intrinsic": 2.27, "Bader": 3.25}, "dipole_moment_D": 0.01, "highest_filled_level_eV": -12.26, "orbital_gap_eV": 9.85, "zero_point_energy_kJ_per_mol": 29.5, "entropy_at_298_K_J_per_mol_K": 350, "strongest_harmonic_infrared_bands_[cm⁻¹,km/mol]": [[105, 9], [208, 47], [241, 27], [664, 292], [715, 344]], "atoms_Å": "Ta 0.000 0.000 0.000; F 1.099 0.159 1.508; F -1.099 -0.156 -1.509; F -0.525 1.751 0.200; F -0.945 -1.343 0.828; F 1.469 -0.407 -1.029"}}, {"species": "CO", "name": "carbon monoxide", "formula": "CO", "smiles": "[C-]#[O+]", "spin": "singlet"}], "run_times": ["search over shapes, conformers and spins, with the learned potential OrbMol-v2, 3 runs (2 to 8 atoms): 11 to 47 s each on 4 vCPUs (AMD EPYC, Intel Xeon).", "PBE0-D3(BJ) relaxations and vibrations, in the DFT code (8 atoms): 458 s on 8 vCPUs (AMD EPYC).", "single points in four functionals, with PBE0's charges and bond orders, in the DFT code (8 atoms): 52 s on 8 vCPUs (AMD EPYC).", "PBE0-D3(BJ) relaxations and vibrations, in the DFT code, 2 runs (2 to 6 atoms): 6 to 264 s each on 4 vCPUs (AMD EPYC).", "single points in four functionals, with PBE0's charges and bond orders, in the DFT code, 2 runs (2 to 6 atoms): 9 to 43 s each on 4 vCPUs (AMD EPYC).", "PBE0 single points without and with spin–orbit coupling, in the DFT code, 3 runs (2 to 8 atoms): 3 to 12 s each on 4 vCPUs (AMD EPYC).", "CCSD(T) in a triple-zeta basis, and MP2 in a quadruple-zeta one, in the DFT code, 2 runs (6 to 8 atoms): 29 to 187 s each on 16 vCPUs (AMD EPYC).", "CCSD(T) in a triple-zeta basis, and MP2 in a quadruple-zeta one, in the DFT code (2 atoms): 3 s on 4 vCPUs (AMD EPYC).", "PBE0-D3(BJ) single points of the two unrelaxed fragments, in the DFT code (6 atoms): 13 s on 4 vCPUs (AMD EPYC)."]}